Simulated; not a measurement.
{"formula": "La2Au3Ga4Sn", "space_group": "P-4m2", "property": "electric field gradients and quadrupole couplings", "method": {"name": "r²SCAN", "program": "dft", "known_error": "In our tests on 74 crystals, 83 quadrupole couplings of various elements lay typically 10% from the measured ones, and within 25% four times in five, though small ones can be far off."}, "notes": ["Spin–orbit coupling is left out, which can move the gradients at and beside Au and Sn. In our tests it moved some heavy elements' by next to nothing, and Bi's in Bi₂Se₃ by over half."], "caution": "Some of these results are doubtful; see the notes after them.", "values": {"sites": null}, "structure": {"cell": {"a": 4.432, "c": 10.909}, "sites": [["La", "2g", 0, 0.5, 0.2603], ["Au", "1a", 0, 0, 0], ["Au", "2g", 0, 0.5, 0.6242], ["Ga", "1c", 0.5, 0.5, 0.5], ["Ga", "1d", 0, 0, 0.5], ["Ga", "2g", 0, 0.5, 0.8526], ["Sn", "1b", 0.5, 0.5, 0]], "relaxed_in": "r²SCAN", "starting_structure": "a calculated one from the Alexandria database"}, "ground_state": {"method": "r²SCAN", "program": "dft", "energy_above_hull_meV_per_atom": 15, "magnetic_order": "none"}, "notes_on_the_results": {"notes": ["The gradients are for atoms at rest. Vzz is the tensor's principal value of largest size, in 10²¹ V/m², and η its asymmetry. C_Q is the size of eQVzz/h, for ¹⁹⁷Au, which has spin 3/2 and Q = +547 mb (Stone, IAEA, INDC(NDS)-0833, 2021). A site's number counts its element's sites in the structure's order. None is given as a value, since a gradient at Au didn't settle.", "At Au1, Vzz = −19.2 along c and η = 0, so ¹⁹⁷Au has C_Q = 253 MHz and its NQR line at 127 MHz.", "The gradient at Au2 didn't settle, since its Vzz of about +0.36 changes by 0.11 on a coarser mesh of k-points.", "By Löwdin's projections, Au1's d orbitals hold 9.60 electrons, and dxy + dx²−y² − (dxz + dyz)/2 − dz² is +0.02, with z along the axis of Vzz. These counts move charge from anions to cations, so they compare only between sites with like neighbours, and to about 0.03 electron. A positive imbalance makes Vzz more positive, but uneven p orbitals, which aren't counted, often outweigh it.", "Vzz at other sites: La +6.89, Ga1 −4.82, Ga2 −4.64, Ga3 +3.02, Sn −17.0.", "At another element's site that isn't called unsure, a coarser mesh of k-points may change the gradient by up to a quarter, or by 0.04 × 10²¹ V/m² where it is small."]}, "run_times": {"this_property": ["r²SCAN single point with electric field gradients (10 atoms, 1,960 k-points, 800 eV cutoff): 2.7 min on 16 vCPUs (AMD EPYC).", "r²SCAN single point with electric field gradients (10 atoms, 800 k-points, 800 eV cutoff): 5.0 min on 4 vCPUs (AMD EPYC).", "r²SCAN single point (10 atoms, 384 k-points): 51 s on 4 vCPUs (AMD EPYC).", "Together these used 67 vCPU-minutes."]}}